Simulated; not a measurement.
{"formula": "Nb4Co4Si7", "space_group": "I4/mmm", "property": "optical response and colour of a metal", "method": {"name": "r²SCAN", "program": "dft", "known_error": "In our tests on 21 metals, its reflectance near 633 nm missed the measured one by 4 percentage points in the median, but by 19 to 28 in copper, TiN and AuAl₂, and in an earlier test by 38 in VN."}, "notes": ["The spectrum is that of independent particles, without local fields or spin–orbit coupling. The free electrons' damping isn't calculated, but taken as 0.1 eV. The transitions between bands are smeared by 0.1 eV, and their lifetimes, which would smooth peaks and dips, are left out.", "A reflectance is a flat surface's at normal incidence, and the colour is that of its mirror reflection in daylight. They and ε are means over polarisations. The film is free-standing and has that mean ε, and the sunlight is AM1.5G. The sphere is far smaller than the wavelength, and a value for a range is a mean over photon energy.", "The lowest plasmon is taken as the first energy at which ε₁ rises through zero with an ε₂ under 2, or under 5 if that zero is sharp. The strongest peak of energy loss can lie far higher. Over 8 eV ε₁ often grazes zero, so the plasmon can be many eV wide, and another zero could have counted. Its energy hasn't been tested against measurement."], "structure": {"cell": {"a": 12.49, "c": 4.948}, "sites": [["Nb", "8h", 0.3659, 0.3659, 0], ["Nb", "8i", 0.1916, 0, 0], ["Co", "16k", 0.1487, 0.6487, 0.25], ["Si", "4e", 0, 0, 0.2508], ["Si", "8h", 0.2092, 0.2092, 0], ["Si", "8i", 0.4054, 0, 0], ["Si", "8j", 0.2007, 0.5, 0]], "relaxed_in": "r²SCAN", "starting_structure": "a calculated one from the Materials Project"}, "values": {"unscreened_plasma_energy_of_free_electrons_eV": 2.4, "least_unscreened_plasma_energy_over_polarisations_eV": 2.14, "polarisation_of_plasmon_and_onset": "along c", "lowest_plasmon_eV": 21.0, "interband_onset_eV": null, "reflectance_percent": {"450 nm": 45, "550 nm": 48, "633 nm": 51, "650 nm": 51}, "permittivity_at_633_nm": {"ε1": 4.0, "ε2": 19}, "interband_ε2": {"0.5 eV": 75, "0.75 eV": 44, "1 eV": 35, "1.25 eV": 29, "1.5 eV": 23, "2 eV": 19, "3 eV": 14, "5 eV": 12}, "colour_CIELAB": {"L*": 75, "a*": 2, "b*": 4, "C*": 4}, "sunlight_absorbed_by_an_opaque_piece_percent": 46, "daylight_through_a_10_nm_film_percent": 26, "width_of_hyperbolic_range_eV": 0.0, "absorption_of_a_small_sphere_in_water_um2_per_um3": {"400 to 700 nm": 14, "700 to 1350 nm": 5.2}, "mean_interband_ε2_from_800_to_2500_nm": 39}, "ground_state": {"method": "r²SCAN", "program": "dft", "energy_above_hull_meV_per_atom": 0, "magnetic_order": "none"}, "notes_on_the_results": {"notes": ["The DFT code found the electrons' ground state again for the spectrum, with its own PAW datasets, at the structure that an earlier build had relaxed. The spectrum's ε₁ includes, at each photon energy, the part from the empty bands above those that are summed, and from the atoms' cores where their datasets allow that.", "The free electrons' plasma energy is 2.40 eV (2.1 across c and 2.8 along c). The plasmon is given for light polarised along c, where the crystal conducts best. That polarisation's ε₁ first rises through zero at 0.92 eV, but with an ε₂ of 21 that is too damped to count as a plasmon. The lowest zero that is sharp, or has little loss, is the plasmon at 21.00 eV.", "Up to 8 eV, the mean ε₂ of the transitions between bands has a local peak of 13 at 6.8 eV. For light polarised along c, the ε₂ of the transitions between bands is already over 1 at 0.3 eV, the lowest energy that is looked at, so no onset is given. A clear window, in which it stays under 1 just above the plasmon, is looked for only where the plasmon lies under 5 eV.", "At 633 nm, depending on the polarisation, it reflects 53% across c and 47% along c, a contrast of 6 points.", "The absorption of a small sphere of it in water has no strong, clear peak between 0.5 and 5 eV, but rises to 36 μm² per μm³ by 5 eV. The sphere's plasmon needs ε₁ near −3.5 and a small ε₂.", "From 0.92 eV to 1.79 eV, ε₁ is negative for one polarisation and positive for another. But to count as hyperbolic it has to be larger in size than ε₂ in both, and no such range is 0.05 eV wide. Within that stretch it comes nearest at 1.28 eV, where ε is −4.8 + 33i across c and 8.0 + 19i along c."]}, "run_times": {"this_property": ["r²SCAN single point with independent-particle optics (30 atoms, 160 k-points, 204 empty bands, k·p interpolation between 80 of the k-points): 3.9 min on 16 vCPUs (Intel Xeon)."]}}